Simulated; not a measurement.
{"formula": "Sr4P2O", "space_group": "I4/mmm", "property": "electric field gradients and quadrupole couplings", "method": {"name": "r²SCAN+rVV10", "program": "dft", "known_error": "In our tests on 74 crystals, 83 quadrupole couplings of various elements lay typically 10% from the measured ones, and within 25% four times in five, though small ones can be far off."}, "notes": ["The gradients are for atoms at rest. Vzz is the tensor's principal value of largest size. A coupling is the size of eQVzz/h, for the isotope's tabulated quadrupole moment Q (Stone, IAEA, INDC(NDS)-0833, 2021). A site's number counts its element's sites in the structure's order.", "The remaining notes are on the crystal's structure and ground state.", "The gap in r²SCAN+rVV10 is typically 20 to 30% too narrow, by our tests."], "values": {"sites": {"Sr1": {"Vzz_1e21_V_per_m2": -13.7, "asymmetry": 0.02, "isotope": "87Sr", "quadrupole_coupling_size_MHz": 101, "highest_NQR_line_MHz": 16.9}, "Sr2": {"Vzz_1e21_V_per_m2": -5.03, "asymmetry": 0.0, "isotope": "87Sr", "quadrupole_coupling_size_MHz": 37.1, "highest_NQR_line_MHz": 6.18}, "P": {"Vzz_1e21_V_per_m2": -2.63, "asymmetry": 0.0}, "O": {"Vzz_1e21_V_per_m2": 4.76, "asymmetry": 0.0, "Vzz_axis": "along c", "isotope": "17O", "quadrupole_coupling_size_MHz": 2.95, "highest_NQR_line_MHz": 0.884}}}, "structure": {"cell": {"a": 4.785, "c": 15.935}, "sites": [["Sr", "4c", 0, 0.5, 0], ["Sr", "4e", 0, 0, 0.1748], ["P", "4e", 0, 0, 0.3648], ["O", "2a", 0, 0, 0]], "relaxed_in": "r²SCAN+rVV10", "starting_structure": "a calculated one from the Materials Project"}, "ground_state": {"method": "r²SCAN+rVV10", "program": "dft", "energy_above_hull_meV_per_atom": 0, "magnetic_order": "none"}, "notes_on_the_results": {"notes": ["By Löwdin's projections, O's p orbital along the axis of Vzz holds 1.61 electrons, and the two across it 1.69 each on average. These counts move charge from anions to cations, so they compare only between sites with like neighbours, and to about 0.03 electron. So small an imbalance says little about the gradient."]}, "run_times": {"this_property": ["r²SCAN+rVV10 single point with electric field gradients (7 atoms, 243 k-points): 7 s on 4 vCPUs (AMD EPYC).", "r²SCAN+rVV10 single point (7 atoms, 243 k-points): 6 s on 4 vCPUs (AMD EPYC).", "Together these used 52 vCPU-seconds."]}}